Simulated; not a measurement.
{"formula": "K3TmSb2O6", "space_group": "P-3m1", "property": "Bader charges", "method": {"name": "r²SCAN, with Bader's analysis of the density", "program": "our DFT code", "known_error": "In our tests on ten compounds of lanthanides with 4f in the core, our DFT code's charge on the lanthanide was 0.03 to 0.08 e higher than VASP's, and no other element's differed by more."}, "notes": ["A Bader charge is not an oxidation state: in a salt it's usually smaller, and in an alloy it also counts how the atoms share the space.", "Our own script averages the atoms' charges, and gives any maximum of the density on a bond between two like atoms of a non-metal or metalloid to those atoms.", "The values leave out spin–orbit coupling.", "The remaining notes are on the crystal's structure and ground state.", "Tm is calculated as trivalent, with its 4f electrons held in the core, so their moment and levels are left out. Its PAW file is pslibrary's, regenerated with an added f projector that was set by agreement with VASP.", "Tm's empty 4f level may really lie below the conduction band, and narrow the gap.", "The gap in r²SCAN is usually too narrow, unless a real 4f level lies inside it.", "The ground state's values with spin–orbit coupling are our DFT code's without it, plus the changes that VASP finds in r²SCAN, since our DFT code can't add it with our PAW files that hold 4f electrons in the core."], "values": {"mean_charges_e": {"K": 0.83, "Tm": 2.25, "Sb": 1.73, "O": -1.37}, "mean_basin_volumes_Å3": {"K": 19.1, "Tm": 12.2, "Sb": 26.1, "O": 16.4}}, "structure": {"cell": {"a": 5.997, "c": 7.068}, "sites": [["K", "1a", 0, 0, 0], ["K", "2d", "1/3", "2/3", 0.3536], ["Tm", "1b", 0, 0, 0.5], ["Sb", "2d", "1/3", "2/3", 0.8206], ["O", "6i", 0.1712, 0.8288, 0.687]], "relaxed_in": "r²SCAN", "starting_structure": "a calculated one from the Alexandria database"}, "ground_state": {"method": "r²SCAN", "program": "our DFT code", "energy_above_hull_meV_per_atom": 0, "magnetic_order_without_4f_moments": "none"}, "run_times": {"this_property": ["Our DFT code, r²SCAN single point with Bader charges (12 atoms, 243 k-points): 28 s on 4 vCPUs (Intel Xeon)."]}}